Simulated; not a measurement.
{"material": "amorphous SiO₂/largely crystalline HfO₂ with an oxide layer of 50% Ba and 50% Ta", "family": "dipole layers between amorphous silica and largely crystalline hafnia", "design": {"dopant": "Ta", "codopant": "Ba", "share": 50}, "added_cations_1e14_per_cm2": {"Ba": 3.63, "Ta": 3.63}, "method": "Learned potentials made this structure. NEP89 quenched the two films, and PET-MAD relaxed them, and then, with every mass set to 25 u, melted the middle of the stack at 5000 K, held it at 3200 K for 4.5 ps, cooled it to 1400 K in 9 ps and then to 100 K, and relaxed it. r²SCAN at 500 eV (PAW, Γ point, dipole correction) then relaxed it for up to 12 steps, towards 0.12 eV/Å. Atoms tagged 0 stayed where the potentials put them, and those tagged 2 moved as one body. The undoped stacks' and crystalline oxides' values were calculated beforehand in the DFT code, with the same PAW files. A threshold shift is the vacuum step of a blank, which is the same stack with a layer of HfO₂, less this stack's.", "check_against_measurements": "This method missed its check: for six elements, differences between mean shifts were 0.32 V off, where 0.25 was allowed and predicting no change gives 0.44. That supports a large change's direction, and not its size. The other quantities are unchecked. No measured shift was compared for Ba.", "limits": "There is no silicon channel, gate metal or fixed charge, and the layer was put at the interface by hand. The potentials have no explicit long-range electrostatics. PET-MAD's energies favour large dipoles more than r²SCAN's do, so it probably exaggerates differences between layers. The slab's free faces can set its gap. The melt's height is fixed by an assumed volume for each oxide, which the added thickness mostly repeats.", "note": "This is one small glass. Its step scatters from glass to glass by 0.6 to 1.2 V, depending on the layer, so only the mean of many is a prediction. A state's shares are as the DFT code divides it among the atoms, and another division would give other shares.", "zero_of_the_shifts": "The blank only adds HfO₂ to HfO₂, which should shift nothing, yet its vacuum step lies 0.26 ± 0.05 V from that of the stack with no layer, for an unknown cause. So the zero of these shifts is unsure by about that much, and those from the blank were mostly more negative than the measured ones.", "threshold_shift_of_all_cells_V": {"mean": -0.731, "standard_error": 0.082, "cells": 128, "mean_from_the_stack_with_no_layer": -0.466}, "r2SCAN": {"vacuum_step_hafnia_less_silica_eV": -0.139, "slab_gap_eV": 4.032, "highest_filled_state_shares": {"O": 0.94, "Si": 0.0, "Hf": 0.06, "Ta": 0.0, "Ba": 0.0}, "lowest_empty_state_shares": {"O": 0.64, "Si": 0.25, "Hf": 0.02, "Ta": 0.08, "Ba": 0.01}, "threshold_shift_V": -1.488, "largest_force_left_eV_per_angstrom": 0.048, "dopants": {"Ba": {"effective_coordination_number": 6.27, "oxygen_bond_angstrom": 2.678, "share_of_its_oxygens_on_Si": 0.4, "share_of_its_oxygens_on_Hf": 0.45}, "Ta": {"effective_coordination_number": 4.89, "oxygen_bond_angstrom": 1.925, "share_of_its_oxygens_on_Si": 0.3, "share_of_its_oxygens_on_Hf": 0.5}}, "Si_O_Si_bridges": 43, "oxygens_on_one_Si": 10, "O_O_bonds": 0}, "structure_from_the_learned_potentials": {"cell_angstrom": [10.5, 10.5, 30.0], "elements": "O O O Si O Si Si Si O O O O O O Si O Si Si O O O O O O Si O Si O O Si Si Si O Si O O O Si Si O O O O O O O O Si O O O Si O Si O O O O O O Si O Si O Si O Si O Si O Si O O O O O O O Hf O O O O O O Hf Hf Hf O Hf O Hf O O Hf O O O O O O O O O O Hf O O Hf O O O O Hf O Hf Hf O O O O Hf O Hf O O Hf O O O Hf Hf O O Hf Hf Hf Hf O Hf Hf O O Hf O O O Ta O O O O O Ba Ta Ba Ba Ba Ta Ta O O O O O O", "tags": "1010001111111110011110001100010101011111001110111010111000000010011100001121121121221222111112221212112112221122111122222121122111112122222122211111111111111111111111", "positions_angstrom": [[6.706, 8.765, 12.094], [4.009, 0.845, 5.896], [2.052, 3.436, 14.575], [4.506, 9.771, 6.011], [3.148, 3.468, 6.364], [2.521, 4.906, 6.96], [2.564, 6.158, 9.53], [9.373, 2.929, 9.354], [7.808, 0.542, 11.43], [0.653, 6.926, 12.829], [6.859, 2.652, 12.734], [3.993, 9.481, 15.077], [1.431, 5.183, 10.175], [8.566, 6.941, 12.417], [5.416, 2.161, 12.182], [4.399, 2.02, 8.256], [7.486, 9.611, 6.203], [4.652, 3.133, 9.454], [4.206, 2.977, 12.895], [2.472, 1.176, 13.238], [9.678, 9.149, 13.246], [7.993, 0.663, 6.061], [10.472, 0.589, 6.446], [8.596, 8.468, 5.788], [6.423, 10.184, 11.408], [6.376, 6.256, 11.225], [9.773, 7.464, 6.344], [3.448, 8.718, 5.3], [9.188, 4.302, 8.474], [2.605, 2.816, 13.235], [3.411, 1.947, 6.959], [6.903, 7.212, 12.438], [0.634, 7.739, 5.455], [1.658, 3.589, 10.446], [2.069, 1.305, 7.617], [5.338, 0.527, 12.308], [1.236, 6.916, 15.448], [9.911, 7.898, 12.258], [1.816, 7.344, 13.982], [8.58, 2.969, 10.754], [2.666, 6.396, 6.252], [0.243, 10.16, 8.841], [10.17, 8.279, 10.684], [3.142, 3.216, 10.043], [1.614, 3.388, 12.053], [9.349, 5.873, 6.271], [5.863, 9.882, 9.917], [9.61, 9.652, 14.805], [1.788, 7.579, 9.288], [8.902, 1.745, 8.34], [5.471, 4.59, 9.371], [9.834, 4.478, 6.985], [3.845, 6.388, 10.478], [8.232, 1.986, 12.076], [0.466, 2.783, 9.733], [1.863, 9.152, 7.14], [10.144, 7.732, 7.921], [6.03, 9.548, 5.43], [9.42, 3.087, 6.18], [0.948, 4.583, 7.134], [9.185, 1.55, 6.739], [3.348, 5.159, 8.317], [5.382, 6.139, 9.955], [7.209, 9.273, 7.765], [2.166, 7.961, 6.026], [5.489, 2.367, 10.581], [0.353, 8.468, 9.196], [9.402, 2.126, 13.12], [1.078, 0.036, 7.502], [4.611, 9.432, 7.609], [5.838, 8.989, 8.563], [5.655, 7.423, 8.952], [0.979, 1.672, 18.527], [1.11, 6.553, 18.734], [1.677, 4.331, 24.648], [6.671, 2.767, 19.33], [9.288, 6.542, 17.907], [4.116, 0.822, 24.698], [9.873, 0.626, 19.247], [1.166, 4.398, 17.237], [1.712, 2.585, 22.691], [8.374, 1.22, 17.708], [1.676, 0.831, 24.644], [6.928, 7.826, 24.648], [0.569, 0.72, 21.054], [5.553, 4.325, 23.174], [0.305, 4.328, 23.172], [8.222, 6.074, 24.272], [2.969, 3.952, 19.948], [8.001, 2.794, 20.825], [8.215, 7.672, 20.494], [6.849, 6.001, 20.603], [5.608, 4.251, 21.104], [4.118, 4.324, 24.698], [5.553, 0.824, 23.175], [9.366, 0.827, 24.7], [8.733, 9.365, 18.649], [1.714, 9.576, 22.69], [4.759, 5.91, 16.043], [9.369, 4.326, 24.698], [4.106, 8.184, 17.154], [3.515, 9.781, 19.057], [9.685, 2.579, 22.882], [1.842, 8.922, 13.649], [5.799, 6.274, 18.91], [8.22, 9.574, 24.274], [9.69, 9.579, 22.884], [4.437, 2.574, 22.885], [7.16, 9.479, 20.494], [2.973, 1.305, 20.614], [6.963, 6.077, 22.689], [9.688, 6.077, 22.879], [6.109, 9.374, 18.767], [4.642, 7.916, 19.156], [5.731, 7.924, 21.035], [1.35, 2.642, 20.309], [8.219, 2.576, 24.275], [4.438, 9.573, 22.882], [6.964, 9.571, 22.691], [6.928, 4.328, 24.645], [1.678, 7.825, 24.642], [4.178, 10.283, 17.23], [1.714, 6.073, 22.686], [1.866, 5.967, 20.521], [0.501, 7.534, 21.077], [4.438, 6.074, 22.882], [0.302, 0.83, 23.175], [4.661, 1.759, 18.276], [5.657, 0.887, 21.077], [9.72, 2.596, 19.926], [2.166, 9.838, 20.542], [4.635, 2.461, 20.303], [9.37, 7.824, 24.694], [8.308, 0.629, 20.638], [0.305, 7.825, 23.17], [5.556, 7.823, 23.175], [2.969, 6.073, 24.27], [2.968, 2.576, 24.273], [4.118, 7.823, 24.698], [9.951, 7.787, 19.373], [2.97, 9.573, 24.272], [6.962, 2.574, 22.692], [6.925, 0.825, 24.645], [7.718, 9.544, 16.81], [9.618, 5.012, 15.683], [6.171, 6.912, 13.83], [0.686, 9.453, 19.23], [6.574, 1.926, 17.604], [2.774, 0.868, 16.268], [3.093, 7.639, 20.434], [6.032, 0.364, 16.577], [9.312, 8.493, 15.91], [3.36, 6.933, 13.966], [3.538, 3.757, 16.708], [0.297, 5.933, 16.832], [9.89, 4.56, 13.141], [7.272, 5.7, 16.639], [10.369, 2.378, 16.116], [4.816, 7.519, 15.25], [2.378, 10.441, 14.617], [8.397, 0.144, 15.197], [0.505, 10.464, 15.169], [8.292, 4.722, 20.558], [6.478, 8.191, 16.065], [6.442, 3.274, 16.447], [0.639, 4.438, 21.079]]}, "structure_after_r2SCAN": {"cell_angstrom": [10.5, 10.5, 30.0], "elements": "O O O Si O Si Si Si O O O O O O Si O Si Si O O O O O O Si O Si O O Si Si Si O Si O O O Si Si O O O O O O O O Si O O O Si O Si O O O O O O Si O Si O Si O Si O Si O Si O O O O O O O Hf O O O O O O Hf Hf Hf O Hf O Hf O O Hf O O O O O O O O O O Hf O O Hf O O O O Hf O Hf Hf O O O O Hf O Hf O O Hf O O O Hf Hf O O Hf Hf Hf Hf O Hf Hf O O Hf O O O Ta O O O O O Ba Ta Ba Ba Ba Ta Ta O O O O O O", "tags": "1010001111111110011110001100010101011111001110111010111000000010011100001121121121221222111112221212112112221122111122222121122111112122222122211111111111111111111111", "positions_angstrom": [[6.684, 8.668, 12.058], [4.009, 0.845, 5.896], [2.01, 3.163, 14.548], [4.506, 9.771, 6.011], [3.148, 3.468, 6.364], [2.521, 4.906, 6.96], [2.581, 6.148, 9.537], [9.377, 2.924, 9.354], [7.814, 0.46, 11.408], [0.665, 6.792, 12.628], [6.883, 2.568, 12.729], [3.982, 9.239, 14.902], [1.448, 5.175, 10.181], [8.581, 6.858, 12.32], [5.429, 2.101, 12.183], [4.399, 2.02, 8.256], [7.486, 9.611, 6.203], [4.664, 3.116, 9.455], [4.207, 2.894, 12.892], [2.515, 1.013, 13.044], [9.73, 9.075, 13.061], [7.993, 0.663, 6.061], [10.472, 0.589, 6.446], [8.596, 8.468, 5.788], [6.427, 10.109, 11.409], [6.446, 6.168, 11.112], [9.773, 7.464, 6.344], [3.448, 8.718, 5.3], [9.188, 4.302, 8.474], [2.603, 2.651, 13.185], [3.411, 1.947, 6.959], [6.926, 7.105, 12.35], [0.634, 7.739, 5.455], [1.675, 3.578, 10.439], [2.069, 1.305, 7.617], [5.35, 0.467, 12.292], [1.232, 6.597, 15.218], [9.929, 7.792, 12.136], [1.818, 7.148, 13.805], [8.576, 2.914, 10.746], [2.666, 6.396, 6.252], [0.243, 10.16, 8.841], [10.144, 8.214, 10.584], [3.152, 3.213, 10.016], [1.637, 3.325, 12.031], [9.349, 5.873, 6.271], [5.855, 9.869, 9.912], [9.664, 9.519, 14.629], [1.82, 7.574, 9.259], [8.902, 1.745, 8.34], [5.477, 4.56, 9.295], [9.834, 4.478, 6.985], [3.876, 6.353, 10.467], [8.244, 1.895, 12.058], [0.471, 2.794, 9.711], [1.863, 9.152, 7.14], [10.144, 7.732, 7.921], [6.03, 9.548, 5.43], [9.42, 3.087, 6.18], [0.948, 4.583, 7.134], [9.185, 1.55, 6.739], [3.348, 5.159, 8.317], [5.397, 6.102, 9.901], [7.209, 9.273, 7.765], [2.166, 7.961, 6.026], [5.494, 2.357, 10.586], [0.384, 8.463, 9.166], [9.436, 2.028, 13.074], [1.078, 0.036, 7.502], [4.611, 9.432, 7.609], [5.838, 8.989, 8.563], [5.655, 7.423, 8.952], [0.926, 1.37, 18.3], [0.973, 6.397, 18.485], [1.591, 4.058, 24.423], [6.626, 2.453, 19.154], [9.144, 6.342, 17.653], [4.03, 0.549, 24.473], [9.794, 0.38, 19.016], [0.996, 4.186, 17.108], [1.626, 2.311, 22.466], [8.358, 1.016, 17.482], [1.59, 0.558, 24.419], [6.843, 7.552, 24.424], [0.493, 0.474, 20.834], [5.468, 4.052, 22.95], [0.22, 4.055, 22.947], [8.136, 5.801, 24.047], [3.012, 3.446, 19.533], [7.991, 2.566, 20.616], [8.048, 7.452, 20.249], [6.742, 5.748, 20.381], [5.528, 3.984, 20.88], [4.033, 4.051, 24.474], [5.468, 0.55, 22.95], [9.281, 0.554, 24.475], [8.591, 9.148, 18.392], [1.628, 9.303, 22.465], [4.662, 5.608, 15.792], [9.284, 4.053, 24.473], [4.068, 7.866, 16.934], [3.343, 9.461, 18.779], [9.599, 2.306, 22.657], [1.808, 8.736, 13.572], [5.652, 5.992, 18.704], [8.134, 9.301, 24.049], [9.604, 9.306, 22.66], [4.351, 2.301, 22.66], [6.967, 9.332, 20.295], [2.933, 0.971, 20.449], [6.878, 5.804, 22.464], [9.602, 5.803, 22.654], [5.917, 9.152, 18.561], [4.526, 7.649, 18.98], [5.599, 7.662, 20.812], [1.33, 2.343, 20.062], [8.133, 2.303, 24.05], [4.353, 9.3, 22.657], [6.879, 9.297, 22.466], [6.842, 4.055, 24.42], [1.592, 7.552, 24.417], [4.204, 9.978, 17.038], [1.629, 5.8, 22.461], [1.64, 5.854, 20.32], [0.309, 7.254, 20.85], [4.353, 5.801, 22.657], [0.217, 0.556, 22.95], [4.662, 1.394, 18.087], [5.597, 0.492, 20.846], [9.681, 2.361, 19.695], [2.07, 9.583, 20.316], [4.581, 2.16, 20.075], [9.284, 7.551, 24.47], [8.243, 0.384, 20.418], [0.22, 7.552, 22.945], [5.471, 7.55, 22.95], [2.884, 5.8, 24.046], [2.883, 2.302, 24.048], [4.033, 7.55, 24.474], [9.74, 7.575, 19.127], [2.884, 9.299, 24.048], [6.876, 2.301, 22.467], [6.84, 0.552, 24.42], [7.697, 9.278, 16.532], [9.516, 4.822, 15.475], [6.186, 6.687, 13.694], [0.532, 9.185, 19.06], [6.542, 1.648, 17.398], [2.839, 0.654, 16.096], [2.962, 7.414, 20.268], [6.048, 0.088, 16.346], [9.389, 8.312, 15.683], [3.355, 6.736, 13.714], [3.418, 3.481, 16.724], [0.204, 5.737, 16.634], [9.863, 4.49, 13.011], [7.156, 5.384, 16.447], [10.244, 2.209, 15.902], [4.759, 7.247, 15.078], [2.404, 10.291, 14.458], [8.392, -0.055, 14.972], [0.53, 10.354, 15.014], [8.215, 4.497, 20.302], [6.464, 7.893, 15.904], [6.358, 2.995, 16.249], [0.672, 4.158, 20.825]]}, "run_times": ["melt and quench of 2 cells with the learned potential PET-MAD, 64 runs (166 atoms): 1,967 to 9,373 s each on 4 vCPUs (AMD EPYC, Intel Xeon).", "r²SCAN relaxation, 128 runs (166 atoms): 128 to 1,095 s each on 16 vCPUs (AMD EPYC, Intel Xeon).", "HSE06 single point, 4 runs (166 atoms): 546 to 1,048 s each on 16 vCPUs (AMD EPYC, Intel Xeon)."]}